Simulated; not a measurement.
{"formula": "Li3PS4", "space_group": "Pmn2_1", "property": "infrared spectrum", "method": {"name": "r²SCAN, from the harmonic vibrations at Γ and the Born charges", "program": "dft", "known_error": "In our tests of r²SCAN on 200 measured infrared and Raman lines of 41 crystals, half of the frequencies were within 1.6% and nine in ten within 7%, soft ones worst, but no intensity was compared with a measurement."}, "notes": ["By symmetry, the optical modes are 10A2, seen in Raman spectra alone; and 13A1 + 9B1 + 13B2, seen in both Raman and infrared spectra.", "Only a few kinds of bond are examined in naming a mode's motion, so it may also stretch others.", "The lines are at their harmonic, transverse frequencies. Stability away from Γ wasn't calculated. Intensities are areas, averaged over directions and for a mole of the formula as it's written. A relative one has the largest as 100, and is null where symmetry forbids the line. Brackets give the direction of the field that is absorbed. Only the main shares of the kinetic energy are given.", "The remaining notes are on the crystal's structure and ground state.", "The gap in r²SCAN is typically 20 to 30% too narrow, by our tests."], "values": {"infrared_active_lines": 35, "strongest_line_cm-1": 533, "its_intensity_km_per_mol": 456, "total_intensity_km_per_mol": 3137, "highest_polar_longitudinal_frequency_cm-1": 590, "lines": [{"frequency_cm-1": 77, "symmetry": "A2", "relative_intensity": null, "raman_active": true, "kinetic_energy": "S 79%"}, {"frequency_cm-1": 84, "symmetry": "A2", "relative_intensity": null, "raman_active": true, "kinetic_energy": "S 81%, Li 16%", "motion": "turns PS₄ groups"}, {"frequency_cm-1": 88, "symmetry": "A1 (∥ c)", "relative_intensity": 0, "raman_active": true, "kinetic_energy": "S 76%"}, {"frequency_cm-1": 102, "symmetry": "B1 (∥ a)", "relative_intensity": 0, "raman_active": true, "kinetic_energy": "S 85%", "motion": "turns PS₄ groups"}, {"frequency_cm-1": 109, "symmetry": "B2 (∥ b)", "relative_intensity": 0, "raman_active": true, "kinetic_energy": "S 75%, P 20%", "motion": "shifts PS₄ groups"}, {"frequency_cm-1": 112, "symmetry": "B2 (∥ b)", "relative_intensity": 0, "raman_active": true, "kinetic_energy": "S 86%", "motion": "turns PS₄ groups"}, {"frequency_cm-1": 116, "symmetry": "A1 (∥ c)", "relative_intensity": 0, "raman_active": true, "kinetic_energy": "S 81%"}, {"frequency_cm-1": 157, "symmetry": "A2", "relative_intensity": null, "raman_active": true, "kinetic_energy": "S 86%"}, {"frequency_cm-1": 172, "symmetry": "B1 (∥ a)", "relative_intensity": 0, "raman_active": true, "kinetic_energy": "S 82%, Li 18%"}, {"frequency_cm-1": 176, "symmetry": "A2", "relative_intensity": null, "raman_active": true, "kinetic_energy": "S 75%, Li 24%", "motion": "bends PS₄ groups"}, {"frequency_cm-1": 181, "symmetry": "B2 (∥ b)", "relative_intensity": 0, "raman_active": true, "kinetic_energy": "S 75%, Li 25%", "motion": "bends PS₄ groups"}, {"frequency_cm-1": 187, "symmetry": "A1 (∥ c)", "relative_intensity": 0, "raman_active": true, "kinetic_energy": "S 85%", "motion": "bends PS₄ groups"}, {"frequency_cm-1": 188, "symmetry": "B1 (∥ a)", "relative_intensity": 0, "raman_active": true, "kinetic_energy": "S 87%", "motion": "turns PS₄ groups"}, {"frequency_cm-1": 227, "symmetry": "A2", "relative_intensity": null, "raman_active": true, "kinetic_energy": "S 50%, Li 38%", "motion": "bends PS₄ groups"}, {"frequency_cm-1": 231, "symmetry": "B1 (∥ a)", "relative_intensity": 16, "raman_active": true, "kinetic_energy": "S 48%, Li 40%", "motion": "bends PS₄ groups"}, {"frequency_cm-1": 238, "symmetry": "A1 (∥ c)", "relative_intensity": 0, "raman_active": true, "kinetic_energy": "S 56%, Li 32%", "motion": "bends PS₄ groups"}, {"frequency_cm-1": 248, "symmetry": "A1 (∥ c)", "relative_intensity": 0, "raman_active": true, "kinetic_energy": "S 54%, Li 28%, P 18%", "motion": "bends PS₄ groups"}, {"frequency_cm-1": 253, "symmetry": "B2 (∥ b)", "relative_intensity": 0, "raman_active": true, "kinetic_energy": "S 65%, P 18%, Li 17%", "motion": "bends PS₄ groups"}, {"frequency_cm-1": 256, "symmetry": "A2", "relative_intensity": null, "raman_active": true, "kinetic_energy": "Li 85%"}, {"frequency_cm-1": 259, "symmetry": "B1 (∥ a)", "relative_intensity": 57, "raman_active": true, "kinetic_energy": "Li 74%, S 22%"}, {"frequency_cm-1": 281, "symmetry": "B2 (∥ b)", "relative_intensity": 3, "raman_active": true, "kinetic_energy": "S 81%", "motion": "bends PS₄ groups"}, {"frequency_cm-1": 309, "symmetry": "B2 (∥ b)", "relative_intensity": 12, "raman_active": true, "kinetic_energy": "Li 76%, S 24%"}, {"frequency_cm-1": 313, "symmetry": "A1 (∥ c)", "relative_intensity": 59, "raman_active": true, "kinetic_energy": "Li 67%, S 32%"}, {"frequency_cm-1": 334, "symmetry": "B1 (∥ a)", "relative_intensity": 12, "raman_active": true, "kinetic_energy": "Li 83%, S 15%"}, {"frequency_cm-1": 339, "symmetry": "A2", "relative_intensity": null, "raman_active": true, "kinetic_energy": "Li 78%, S 22%"}, {"frequency_cm-1": 340, "symmetry": "B2 (∥ b)", "relative_intensity": 59, "raman_active": true, "kinetic_energy": "Li 80%, S 20%"}, {"frequency_cm-1": 341, "symmetry": "A1 (∥ c)", "relative_intensity": 16, "raman_active": true, "kinetic_energy": "Li 81%, S 19%"}, {"frequency_cm-1": 357, "symmetry": "B2 (∥ b)", "relative_intensity": 56, "raman_active": true, "kinetic_energy": "Li 72%, S 28%"}, {"frequency_cm-1": 360, "symmetry": "A1 (∥ c)", "relative_intensity": 61, "raman_active": true, "kinetic_energy": "Li 86%"}, {"frequency_cm-1": 364, "symmetry": "A1 (∥ c)", "relative_intensity": 9, "raman_active": true, "kinetic_energy": "Li 68%, S 31%"}, {"frequency_cm-1": 368, "symmetry": "B2 (∥ b)", "relative_intensity": 4, "raman_active": true, "kinetic_energy": "Li 85%"}, {"frequency_cm-1": 374, "symmetry": "B1 (∥ a)", "relative_intensity": 5, "raman_active": true, "kinetic_energy": "Li 71%, S 29%"}, {"frequency_cm-1": 376, "symmetry": "A2", "relative_intensity": null, "raman_active": true, "kinetic_energy": "Li 65%, S 35%"}, {"frequency_cm-1": 381, "symmetry": "B2 (∥ b)", "relative_intensity": 0, "raman_active": true, "kinetic_energy": "Li 69%, S 30%"}, {"frequency_cm-1": 394, "symmetry": "A1 (∥ c)", "relative_intensity": 6, "raman_active": true, "kinetic_energy": "Li 86%"}, {"frequency_cm-1": 399, "symmetry": "A2", "relative_intensity": null, "raman_active": true, "kinetic_energy": "Li 75%, S 25%"}, {"frequency_cm-1": 400, "symmetry": "B1 (∥ a)", "relative_intensity": 46, "raman_active": true, "kinetic_energy": "Li 74%, S 26%"}, {"frequency_cm-1": 420, "symmetry": "A1 (∥ c)", "relative_intensity": 1, "raman_active": true, "kinetic_energy": "S 98%", "motion": "stretches P–S symmetrically"}, {"frequency_cm-1": 447, "symmetry": "B2 (∥ b)", "relative_intensity": 1, "raman_active": true, "kinetic_energy": "S 64%, Li 36%", "motion": "stretches P–S symmetrically"}, {"frequency_cm-1": 533, "symmetry": "B1 (∥ a)", "relative_intensity": 100, "raman_active": true, "kinetic_energy": "P 64%, S 34%", "motion": "stretches P–S antisymmetrically"}, {"frequency_cm-1": 536, "symmetry": "A1 (∥ c)", "relative_intensity": 78, "raman_active": true, "kinetic_energy": "P 63%, S 35%", "motion": "stretches P–S antisymmetrically"}, {"frequency_cm-1": 538, "symmetry": "A1 (∥ c)", "relative_intensity": 9, "raman_active": true, "kinetic_energy": "P 64%, S 35%", "motion": "stretches P–S antisymmetrically"}, {"frequency_cm-1": 553, "symmetry": "B2 (∥ b)", "relative_intensity": 20, "raman_active": true, "kinetic_energy": "P 64%, S 33%", "motion": "stretches P–S antisymmetrically"}, {"frequency_cm-1": 557, "symmetry": "A2", "relative_intensity": null, "raman_active": true, "kinetic_energy": "P 64%, S 35%", "motion": "stretches P–S antisymmetrically"}, {"frequency_cm-1": 561, "symmetry": "B2 (∥ b)", "relative_intensity": 53, "raman_active": true, "kinetic_energy": "P 65%, S 33%", "motion": "stretches P–S antisymmetrically"}]}, "structure": {"cell": {"a": 7.732, "b": 6.578, "c": 6.188}, "sites": [["Li", "2a", 0, 0.1467, 0], ["Li", "4b", 0.2435, 0.3162, 0.4904], ["P", "2a", 0, 0.8181, 0.4898], ["S", "2a", 0, 0.1117, 0.6001], ["S", "2a", 0, 0.8096, 0.1583], ["S", "4b", 0.2177, 0.6727, 0.5993]], "relaxed_in": "r²SCAN", "starting_structure": "a calculated one from the Materials Cloud three-dimensional crystals database, as copied in the data set Massive Atomic Diversity"}, "ground_state": {"method": "r²SCAN", "program": "dft", "energy_above_hull_meV_per_atom": 0, "magnetic_order": "none"}, "notes_on_the_results": {"notes": ["The Born charges, as means over directions and each element's atoms, are 1.07 for Li, 2.73 for P and −1.49 for S. A line's dipole needn't follow from the mean Born charges, since their principal values run from −2.28 to −1.01 for S."]}, "run_times": {"this_property": ["r²SCAN DFPT Γ-point phonons, permittivity and Born charges with their ground state (16 atoms, 36 k-points, further k-points of its own for the field's response): 36 s on 16 vCPUs (AMD EPYC)."]}}